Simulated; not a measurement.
{"formula": "NbSiP", "space_group": "I4/mmm", "property": "relaxed structure and formation energy", "method": {"name": "r²SCAN", "program": "dft", "known_error": "On compounds other than oxides and halides in our tests, it missed measured formation enthalpies by 0.06 eV per atom and volumes by 1.6% on average. Its competing phases and elements may have used any of our builds. Put on one zero, their energies agreed within 0.13 meV per atom in nine of ten, but about one magnetic run in fifty ended in another state."}, "notes": ["A learned potential took the relaxation's first steps, and DFT finished it. No distortion of lower symmetry was looked for, except any that an order of spins or orbitals brings, so the crystal may be unstable against one.", "The hull is built from a list of measured and predicted phases of these elements, in the same method. Most of those were relaxed by a learned potential and then loosely by DFT, which in a few left the potential's cell as it was.", "In our tests the cohesive energies of 22 transition metals missed by 0.4 eV per atom on average, and a compound carries its elements' errors in proportion.", "The states at the Fermi level are averaged over about 0.1 eV.", "The formation energy is relative to bcc Nb, diamond Si and black P (measured enthalpies usually start from red P or else from white P, which lies higher)."], "values": {"formation_energy_eV_per_atom": -0.632, "energy_above_hull_meV_per_atom": 106, "cohesive_energy_eV_per_atom": 5.46, "band_gap_eV": 0.0, "states_at_fermi_level_per_eV_per_atom": 0.38, "unenhanced_sommerfeld_coefficient_mJ_per_K2_per_mol_of_atoms": 0.9, "density_g_per_cm3": 5.3, "volume_Å3_per_atom": 15.86, "magnetic_order": "none", "dimensions_of_bonding": 3, "is_polar": false, "nearest_neighbours_Å": {"P–P": 2.16, "Si–Si": 2.42, "Nb–P": 2.6}, "neighbours": {"Nb": "4 P at 2.60 Å, 4 Si at 2.65 Å and 4 Nb at 3.43 Å", "Si": "4 Si at 2.42 Å and 4 Nb at 2.65 Å", "P": "1 P at 2.16 Å and 4 Nb at 2.60 Å"}, "lowest_mixture_of_other_formulas": [{"formula": "NbP", "space_group": "I4_1md", "share_of_atoms": 0.667, "formation_energy_eV_per_atom": -1.107, "structure_is_from": "the Materials Project"}, {"formula": "Si", "share_of_atoms": 0.333}], "energy_above_that_mixture_meV_per_atom": 106}, "structure": {"cell": {"a": 3.429, "c": 16.185}, "sites": [["Nb", "4e", 0, 0, 0.1251], ["Si", "4d", 0, 0.5, 0.25], ["P", "4e", 0, 0, 0.4333]], "relaxed_in": "r²SCAN", "before_relaxation": {"source": "a calculated one from the Alexandria database", "space_group": "I4/mmm", "cell": {"a": 3.441, "c": 16.239}, "sites": [["Nb", "4e", 0, 0, 0.1248], ["Si", "4d", 0, 0.5, 0.25], ["P", "4e", 0, 0, 0.4333]]}}, "notes_on_the_results": {"notes": ["Through its 4 P, Nb shares edges with 4 Nb, and corners with 4 Nb (Nb–P–Nb 137°). That count leaves out Si.", "Another structure of this formula, one built by analogy with a form of NbSiAs, in space group P4/nmm, lies 90 meV per atom below the crystal. That structure has a formation energy of −0.722 eV per atom and 15.2 Å³ per atom, and is listed with 6 atoms in its primitive cell. On its own mesh of k-points, that structure's gap is zero in r²SCAN.", "No lower state came from starting with parallel or opposed spins. The first, coarse run had moments, which died in the relaxation."]}, "run_times": {"relaxation_and_ground_state": ["The learned potential PET-MAD, first guess at the structure, which DFT may not use (6 atoms): 12 s on 4 vCPUs (AMD EPYC).", "r²SCAN single point, 11 runs: from 7 s (6 atoms, 400 k-points, light settings) to 20 s (12 atoms, 200 k-points, spin-polarised, light settings) on 4 vCPUs (Intel Xeon), summing to 2.4 min.", "r²SCAN relaxation, 2 runs (6 atoms, 512 k-points, spin-polarised, 6 steps): 12 to 17 s each on 16 vCPUs (Intel Xeon).", "r²SCAN single point with band energies (6 atoms, 512 k-points, bands at 218 k-points): 18 s on 4 vCPUs (Intel Xeon).", "Together these used 19 vCPU-minutes."]}}